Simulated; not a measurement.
{"formula": "Ta3SeI4Br3", "space_group": "P3m1", "property": "Bader charges", "method": {"name": "r²SCAN+rVV10, with Bader's analysis of the density", "program": "our DFT code", "known_error": "In our tests on over 100 crystals, our DFT code's and VASP's mean charges of an element differed by 0.01 e in the median, and by about 0.3 e at most, in perchlorates, where our DFT code's match a calculation with all the electrons."}, "notes": ["A Bader charge is not an oxidation state: in a salt it's usually smaller, and in an alloy it also counts how the atoms share the space.", "Our own script averages the atoms' charges, and gives any maximum of the density on a bond between two like atoms of a non-metal or metalloid to those atoms.", "The values leave out spin–orbit coupling."], "caution": "The crystal's structure or ground state is in some doubt; see the notes after the results.", "structure": {"cell": {"a": 7.434, "c": 6.634}, "sites": [["Ta", "3d", 0.1293, 0.8707, 0], ["Se", "1a", 0, 0, 0.2865], ["I", "1b", "1/3", "2/3", 0.7729], ["I", "3d", 0.5026, 0.4974, 0.2337], ["Br", "3d", 0.8353, 0.1647, 0.7469]], "relaxed_in": "r²SCAN+rVV10", "starting_structure": "a calculated one, made by putting other elements into a structure from the Materials Project or the Crystallography Open Database and relaxing it with the learned potential PET-OMat"}, "values": {"mean_charges_e": {"Ta": 1.43, "Se": -0.75, "I": -0.49, "Br": -0.53}, "mean_basin_volumes_Å3": {"Ta": 14.9, "Se": 28.5, "I": 37.8, "Br": 31.0}}, "ground_state": {"method": "r²SCAN+rVV10", "program": "our DFT code", "energy_above_hull_meV_per_atom": 0, "magnetic_order": "none"}, "notes_on_the_results": {"notes": ["The remaining notes are on the crystal's structure and ground state.", "At its size, the gap in r²SCAN+rVV10 is typically 20 to 40% too narrow, by our tests, and can be under half the real one."]}, "run_times": {"this_property": ["Our DFT code, r²SCAN+rVV10 single point with Bader charges (11 atoms, 150 k-points): 76 s on 4 vCPUs (Intel Xeon)."]}}